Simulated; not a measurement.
{"formula": "YMgScS4", "space_group": "Imma", "property": "effective masses", "method": {"name": "r²SCAN without spin–orbit coupling or phonons, as the bare bands' conductivity masses, averaged over each edge's carriers at 300 K", "program": "The DFT code and BoltzTraP2 26.3.1", "known_error": "In our tests against HSE06 with spin–orbit coupling, r²SCAN's mean masses were 8% off for the electrons of 12 semiconductors and 13% off for the holes of nine, which were mostly too light."}, "notes": ["A carrier's mass is the harmonic mean over directions.", "The distance to the next band is the least at one k-point, among the states within 0.1 eV of the edge.", "The remaining notes are on the crystal's structure and ground state.", "The gap in r²SCAN is typically 20 to 30% too narrow, by our tests."], "structure": {"cell": {"a": 7.642, "b": 7.774, "c": 10.908}, "sites": [["Y", "4a", 0, 0, 0], ["Mg", "4e", 0, 0.25, 0.6256], ["Sc", "4c", 0.25, 0.25, 0.25], ["S", "8h", 0, 0.0197, 0.2496], ["S", "8i", 0.246, 0.25, 0.0124]], "relaxed_in": "r²SCAN", "starting_structure": "a calculated one from the Alexandria database"}, "values": {"electron_mass_mₑ": 0.61, "electron_masses_by_direction_mₑ": {"along a": 0.59, "along b": 0.6, "along c": 0.65}, "electron_density_of_states_mass_mₑ": 0.58, "effective_density_of_conduction_states_at_300_K_per_cm3": 1.1e+19, "conduction_bottom_at": "Γ", "distance_to_the_next_conduction_band_eV": 0.21, "hole_mass_mₑ": 1.2, "hole_masses_by_direction_mₑ": {"along a": 0.95, "along c": 1.2, "along b": 1.5}, "hole_density_of_states_mass_mₑ": 1.9, "effective_density_of_valence_states_at_300_K_per_cm3": 6.5e+19, "valence_top_at": "Γ", "distance_to_the_next_valence_band_eV": 0.0}, "ground_state": {"method": "r²SCAN", "program": "dft", "energy_above_hull_meV_per_atom": 16, "magnetic_order": "none"}, "run_times": {"this_property": ["r²SCAN single point with band energies (14 atoms, 3×3×3 k-mesh, bands at 38 k-points): 14 s on 4 vCPUs (AMD EPYC).", "r²SCAN single point with band energies, 5 runs (14 atoms, 3×3×3 k-mesh): from 10 s (bands at 110 k-points) to 19 s (bands at 320 k-points) on 16 vCPUs (AMD EPYC), summing to 75 s.", "BoltzTraP2, band interpolation and Boltzmann transport (14 atoms, 6 bands, 584 irreducible k-points): 14 s on 4 vCPUs (Intel Xeon).", "Together these used 22 vCPU-minutes."]}}